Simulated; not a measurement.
{"formula": "Sr2SnSi2", "space_group": "Cmmm", "property": "optical response and colour of a metal", "method": {"name": "r²SCAN", "program": "dft", "known_error": "In our tests on 21 metals, its reflectance near 633 nm missed the measured one by 4 percentage points in the median, but by 19 to 28 in copper, TiN and AuAl₂, and in an earlier test by 38 in VN."}, "notes": ["The spectrum is that of independent particles, without local fields or spin–orbit coupling. The free electrons' damping isn't calculated, but taken as 0.1 eV. The transitions between bands are smeared by 0.1 eV, and their lifetimes, which would smooth peaks and dips, are left out.", "A reflectance is a flat surface's at normal incidence, and the colour is that of its mirror reflection in daylight. They and ε are means over polarisations. The film is free-standing and has that mean ε, and the sunlight is AM1.5G. The sphere is far smaller than the wavelength, and a value for a range is a mean over photon energy. The dip is the lowest clear local minimum from 390 to 750 nm, and its place is only rough.", "The lowest plasmon is taken as the first energy at which ε₁ rises through zero with an ε₂ under 2, or under 5 if that zero is sharp. The strongest peak of energy loss can lie far higher. Over 8 eV ε₁ often grazes zero, so the plasmon can be many eV wide, and another zero could have counted. Its energy hasn't been tested against measurement."], "values": {"unscreened_plasma_energy_of_free_electrons_eV": 4.0, "least_unscreened_plasma_energy_over_polarisations_eV": 3.42, "polarisation_of_plasmon_and_onset": "along a", "lowest_plasmon_eV": 12.56, "interband_onset_eV": null, "reflectance_percent": {"450 nm": 45, "550 nm": 38, "633 nm": 42, "650 nm": 43}, "permittivity_at_633_nm": {"ε1": -0.88, "ε2": 13}, "dip_in_reflectance": {"wavelength_nm": 550, "reflectance_percent": 38}, "interband_ε2": {"0.5 eV": 25, "0.75 eV": 22, "1 eV": 17, "1.25 eV": 22, "1.5 eV": 18, "2 eV": 13, "3 eV": 11, "5 eV": 5.8}, "plasmonic_quality_−ε1/ε2_at_633_nm": 0.07, "colour_CIELAB": {"L*": 69, "a*": 3, "b*": -5, "C*": 6}, "sunlight_absorbed_by_an_opaque_piece_percent": 50, "daylight_through_a_10_nm_film_percent": 36, "width_of_hyperbolic_range_eV": 0.0, "absorption_of_a_small_sphere_in_water_um2_per_um3": {"400 to 700 nm": 15, "700 to 1350 nm": 9.6}, "mean_interband_ε2_from_800_to_2500_nm": 21}, "structure": {"cell": {"a": 3.904, "b": 14.781, "c": 4.686}, "sites": [["Sr", "4i", 0, 0.1283, 0], ["Sn", "2c", 0.5, 0, 0.5], ["Si", "4j", 0, 0.2963, 0.5]], "relaxed_in": "r²SCAN", "starting_structure": "a calculated one, made by putting other elements into a structure from the Materials Project or the Crystallography Open Database and relaxing it with the learned potential PET-OMat"}, "ground_state": {"method": "r²SCAN", "program": "dft", "energy_above_hull_meV_per_atom": 53, "magnetic_order": "none"}, "notes_on_the_results": {"notes": ["The free electrons' plasma energy is 4.00 eV (4.6 along a, 3.9 along b and 3.4 along c). The plasmon is given for light polarised along a, where the crystal conducts best. That polarisation's ε₁ first rises through zero at 1.03 eV, but with an ε₂ of 18 that is too damped to count as a plasmon. The lowest zero that is sharp, or has little loss, is the plasmon at 12.56 eV.", "Up to 8 eV, the mean ε₂ of the transitions between bands has local peaks of 26 at 0.6 eV and 22 at 1.3 eV. For light polarised along a, the ε₂ of the transitions between bands is already over 1 at 0.3 eV, the lowest energy that is looked at, so no onset is given. A clear window, in which it stays under 1 just above the plasmon, is looked for only where the plasmon lies under 5 eV.", "At 633 nm, by axis, ε is −0.06 + 9.7i along a, −5.3 + 26i along b and 2.8 + 4.7i along c. Depending on the polarisation, it reflects 42% along a, 62% along b and 23% along c, a contrast of 39 points.", "Between 0.5 and 5 eV, a small sphere of it in water absorbs with its most prominent peak at 2.00 eV, where its cross-section for each volume is 15 μm² per μm³ and ε is 0.44 + 9.5i for the polarisation that absorbs most. By 5 eV that cross-section has risen further, to 93. The sphere's plasmon needs ε₁ near −3.5 and a small ε₂.", "From 1.49 eV to 5.69 eV, ε₁ is negative for one polarisation and positive for another, and that is the widest of several such stretches. But to count as hyperbolic it has to be larger in size than ε₂ in both, and no such range is 0.05 eV wide. Within that stretch it comes nearest at 3.64 eV, where ε is −2.4 + 18i along a, −8.2 + 11i along b and 4.8 + 7.3i along c."]}, "run_times": {"this_property": ["r²SCAN single point with independent-particle optics (5 atoms, 450 k-points, 225-point k-mesh for the optics, 70 bands, k·p interpolation between the k-points): 50 s on 4 vCPUs (Intel Xeon)."]}}